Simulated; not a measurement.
{"formula": "KBeScS3", "space_group": "Cmcm", "property": "electric field gradients and quadrupole couplings", "method": {"name": "r²SCAN", "program": "dft", "known_error": "In our tests on 74 crystals, 83 quadrupole couplings of various elements lay typically 10% from the measured ones, and within 25% four times in five, though small ones can be far off."}, "notes": ["The gradients are for atoms at rest. Vzz is the tensor's principal value of largest size. A coupling is the size of eQVzz/h, for the isotope's tabulated quadrupole moment Q (Stone, IAEA, INDC(NDS)-0833, 2021). A site's number counts its element's sites in the structure's order.", "The remaining notes are on the crystal's structure and ground state.", "The gap in r²SCAN is typically 20 to 30% too narrow, by our tests."], "structure": {"cell": {"a": 3.691, "b": 14.04, "c": 9.877}, "sites": [["K", "4c", 0, 0.2588, 0.25], ["Be", "4c", 0, 0.5376, 0.25], ["Sc", "4a", 0, 0, 0], ["S", "4c", 0, 0.9464, 0.25], ["S", "8f", 0, 0.3834, 0.5715]], "relaxed_in": "r²SCAN", "starting_structure": "a calculated one from the Open Quantum Materials Database"}, "values": {"sites": {"K": {"Vzz_1e21_V_per_m2": -1.07, "asymmetry": 0.71, "isotope": "39K", "quadrupole_coupling_size_MHz": 1.56, "highest_NQR_line_MHz": 0.841}, "Be": {"Vzz_1e21_V_per_m2": -0.32, "asymmetry": 0.49, "isotope": "9Be", "quadrupole_coupling_size_MHz": 0.414, "highest_NQR_line_MHz": 0.215}, "Sc": {"Vzz_1e21_V_per_m2": 2.33, "asymmetry": 0.07, "Vzz_axis": "at 85° to its shortest bond (to S)", "isotope": "45Sc", "quadrupole_coupling_size_MHz": 12.4, "highest_NQR_line_MHz": 2.65}, "S1": {"Vzz_1e21_V_per_m2": 4.22, "asymmetry": 0.12, "isotope": "33S", "quadrupole_coupling_size_MHz": 7.08, "highest_NQR_line_MHz": 3.55}, "S2": {"Vzz_1e21_V_per_m2": 3.6, "asymmetry": 0.03, "isotope": "33S", "quadrupole_coupling_size_MHz": 6.05, "highest_NQR_line_MHz": 3.03}}}, "ground_state": {"method": "r²SCAN", "program": "dft", "energy_above_hull_meV_per_atom": 11, "magnetic_order": "none"}, "notes_on_the_results": {"notes": ["Among the atoms of Sc, Vzz lies along 2 different directions."]}, "run_times": {"this_property": ["r²SCAN single point with electric field gradients (12 atoms, 160 k-points): 15 s on 4 vCPUs (Intel Xeon)."]}}